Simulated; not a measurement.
{"formula": "CrB2", "space_group": "P6/mmm", "property": "relaxed structure and ground state", "method": {"name": "PBE+D3", "program": "dft", "in_general": "The crystal is relaxed with density functional theory in a plane-wave PAW code, using PBE+D3, with spin. That is PBE, a GGA functional, with the D3(BJ) correction for dispersion forces. DFT starts from a learned potential's guess (PET-MAD or PET-OMat) where that lies near the starting structure, and from the starting structure too where the guess goes far. A few collinear magnetic orders are tried wherever a moment survives, and the relaxation keeps the starting symmetry unless such an order lowers it. All this is at 0 K, for perfectly ordered crystals, without zero-point energy, spin–orbit coupling or a Hubbard U."}, "caution": "Some of these results are doubtful; see the notes after them.", "values": {"volume_Å3_per_atom": 7.47, "density_g_per_cm3": 5.45, "formation_energy_eV_per_atom": -0.395, "band_gap_eV": 0.0, "magnetic_order": "antiferromagnetic", "net_spin_moment_μB_per_formula_unit": 0.0, "largest_atomic_spin_moment_μB": 1.09}, "structure": {"cell": {"a": 2.932, "c": 3.01}, "sites": [["Cr", "1a", 0, 0, 0], ["B", "2d", "1/3", "2/3", 0.5]], "relaxed_in": "PBE+D3", "starting_structure": "a measured one from the Crystallography Open Database", "before_relaxation": {"space_group": "P6/mmm", "cell": {"a": 2.97, "c": 3.07}, "sites": [["Cr", "1a", 0, 0, 0], ["B", "2d", "1/3", "2/3", 0.5]]}}, "measured": ["Measured at an unlisted temperature: a = 2.970 Å and c = 3.070 Å (Post et al., Acta Metallurgica, 1954; COD 1510641). The relaxed volume is 4.5% smaller."], "notes_on_the_results": {"notes": ["Relaxed CrB₂: space group P6/mmm, 3 atoms in the primitive cell, 7.47 Å³ per atom, 5.45 g/cm³", "Neighbours: Cr has 12 B at 2.27 Å and 8 Cr (6 at 2.93 and 2 at 3.01 Å). B has 3 B at 1.69 Å and 6 Cr at 2.27 Å.", "Formation energy: −0.395 eV per atom, from antiferromagnetic bcc Cr (space group Im-3m) and α-rhombohedral B (space group R-3m).", "Magnetism: antiferromagnetic, with no net moment. Spins are opposed in 2/3 of the Cr–Cr pairs at 2.93 Å and in none at 3.01 Å. The spins form (110) layers 1.5 Å apart, two up and two down. The moments within atomic spheres, whose radii are about 0.4 of each atom's shortest bond and so grow with it, are Cr ±1.09 μB.", "This is the lowest state found from 13 collinear starts. On the structure relaxed from parallel spins, rougher runs with fewer k-points give the states these energies in meV per Cr, by the share of Cr–Cr pairs that are opposed: this order (2/3 at 2.93 Å, none at 2.99 Å and 1/3 at 5.08 Å), −39; 2/3 at 2.93 Å, none at 2.99 Å and 2/3 at 5.08 Å, −36; 1/3 at 2.93 Å, all at 2.99 Å and 2/3 at 5.08 Å, −0.5; parallel (0.8 μB on Cr), 0. With each relaxed and with the full k-points, this state lies 40 meV per Cr below parallel spins. The list leaves out further states, from +9.1 up.", "By our own fit to the orders' energies, the couplings compete. So a non-collinear order, which this search leaves out, is likely to be lower.", "Band gap (PBE+D3): none, so it is a metal. The density of states at the Fermi level, averaged over about 0.1 eV, is 0.45 per eV per atom."]}, "run_times": {"this_calculation": ["PBE+D3 single point, 17 runs: from 1 s (3 atoms, 12×12×12 k-mesh, light settings) to 18 s (12 atoms, 432 k-points, spin-polarised, light settings) on 4 vCPUs (AMD EPYC), summing to 1.9 min.", "PBE+D3 single point, 3 runs (spin-polarised): from 10 s (6 atoms, 6,912 k-points) to 48 s (12 atoms, 3,456 k-points) on 16 vCPUs (AMD EPYC), summing to 98 s.", "PBE+D3 relaxation, 5 runs (spin-polarised): from 15 s (3 atoms, 1,911 k-points, 6 steps) to 31 s (6 atoms, 720 k-points, 8 steps) on 4 vCPUs (AMD EPYC), summing to 1.8 min.", "PBE+D3 relaxation, 6 runs (spin-polarised): from 9 s (3 atoms, 11,638 k-points, 5 steps) to 47 s (6 atoms, 6,912 k-points, 4 steps) on 16 vCPUs, summing to 2.1 min.", "PBE+D3 single point with band energies (12 atoms, 3,456 k-points, bands at 390 k-points, spin-polarised): 33 s on 16 vCPUs (AMD EPYC).", "s-dftd3, D3 dispersion energies at several volumes (3 atoms): 1 s on 4 vCPUs (AMD EPYC).", "Together these used 83 vCPU-minutes."]}}